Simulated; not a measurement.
{"property": "XPS core-level shifts at a defect", "host": "monoclinic ZrO₂", "formula": "ZrO2", "space_group": "P2_1/c", "defect": "Cl on a site of O next to Sc on a site of Zr", "symbol": "Cl_O–Sc_Zr(0)", "charge": 0, "series": ["Core-level shifts of Cl in monoclinic ZrO₂", "Core-level shifts of Sc in monoclinic ZrO₂", "Core-level shifts of the host's atoms around a guest on a site of O next to Sc on a site of Zr in monoclinic ZrO₂"], "method": "Every value is calculated by DFT, and not measured, in the plane-wave PAW program VASP 6.6.1. The cell has 144 sites, on a lattice from r²SCAN in our DFT code, with one mean-value k-point, a cutoff of 410 eV and the PAW files Cl_GW, O, Sc_sv and Zr_sv. The start is the lowest state of this charge in an earlier search of many sites, shapes and spins, in r²SCAN and HSE06. Its relaxation is in the meta-GGA r²SCAN, as a closed shell. That state's bonds, charges and core levels are used to choose at most three atoms, within 5.5 Å of the defect. On that structure, r²SCAN, the screened hybrid HSE06 and the GGA PBEsol give each one's binding energy as the difference of two total energies (ΔSCF), without and with a whole core hole. Its electron leaves the cell, the valence electrons relax, and the atoms and the other core electrons are held. The hole has no spin, and there is no spin–orbit coupling. Such an energy holds a constant of the PAW file, so only its shift is given, from a reference in the same supercell. Our own code aligns each cell with the perfect one by its far atoms' core levels, and takes out the potential of a charged defect's images, as Kumagai and Oba's point charges (Phys. Rev. B 89, 195205) in the crystal's calculated static permittivity. Bader charges are from critic2, with the smooth valence density summed in the whole density's basins, so they can differ from all-electron ones. The warm-ups start from neutral atoms' density, which in a charged cell draws a harmless warning from VASP's mixer (BRMIX).", "definitions": "A positive shift is to a higher binding energy. It's that between two peaks of one sample, with one Fermi level, in the limit of few defects. A defect that moves the Fermi level also moves all the peaks together, which isn't counted. A charged defect's own potential is counted, with no screening by free carriers or by a nearby defect of the other sign. The initial-state part is from the Kohn–Sham core level in the ground state, and the screening part is the rest, which is negative where the electrons screen the hole better than at the reference. The final state is the one that an SCF with a closed shell reached, and there are no satellites, widths or intensities. Few atoms lie beside a dilute defect, so a shift doesn't show that its peak could be seen. A small v is a vacancy.", "lab_check": "This method missed its lab check, whose mark was a mean miss of 25%. On 36 shifts of a host's atom with one or two known bonds changed, r²SCAN's mean miss was 0.63 eV, or 56% of the measured shifts' mean size (59% in HSE06 and 52% in PBEsol). Of the 34 that were measured at 0.3 eV or more, it gave 33 the right sign and 1 almost no shift, but it gave the smaller shift of Si–H in silicon the wrong sign. All are lines of O, C, Si, Ge or As, so no metal's line was checked, and none was measured at a lone defect in a bulk crystal. They are of the same bond at a surface, at an interface or in a film, where its strain, screening and charge differ. Our shift was too large in 13 of the 14 where our defect was charged (mostly O–H), and too small in 15 of the 22 where it was neutral. On 6 shifts between two forms of a guest, mostly in heavily doped or implanted samples, r²SCAN's mean miss was 2.55 eV (89%), with every sign right. Most of that miss is from two shifts in SiO₂ between forms of opposite charge, which it made about 2.5 times too large.", "known_error": "In our tests in r²SCAN, a cell about twice as large moved 35 shifts at 16 charged defects by a mean 0.02 eV (1.5% of their mean size) and at most 0.08, and 12 shifts at 6 neutral ones by a mean 0.04 eV (6%) and at most 0.15, at a deep defect in silicon. A cutoff of 600 eV with harder PAW files for the light elements moved 20 shifts by a mean 0.01 eV (0.7%). Like atoms' core levels in the perfect cells differ by up to 0.04 eV, and mostly by under 0.01, so a shift of under 0.1 eV means little. Searching 61 defects again, with three times the random moves, found a lower state at 7 of their 183 stable charges (4%).", "lines": [{"line": "Cl 2p", "atom": "Cl1", "which": "the defect's own Cl", "neighbours_in_r²SCAN": "1 Sc at 2.39 Å, 4 Zr at 2.43 to 3.30 Å and 8 O at 2.67 to 3.00 Å", "Bader_charge_in_r²SCAN_e": -0.69, "against": "the line of Cl_O(+1) in the same crystal", "shift_eV": {"r²SCAN": -0.35, "HSE06": -0.36, "PBEsol": -0.33}, "agreement_between_methods": "The three methods agree on the sign. They span 0.03 eV, or 9% of their mean size.", "parts_in_r²SCAN_eV": {"initial_state": -0.38, "screening": 0.03}, "alignment_and_images_included_in_r²SCAN_eV": -0.23, "reference_sites_in_r²SCAN": [{"neighbours": "5 Zr at 2.43 to 3.29 Å and 9 O at 2.64 to 3.04 Å", "Bader_charge_e": -0.68}]}, {"line": "Sc 2p", "atom": "Sc2", "which": "the defect's own Sc", "neighbours_in_r²SCAN": "6 O at 2.03 to 2.56 Å and 1 Cl at 2.39 Å", "Bader_charge_in_r²SCAN_e": 2.06, "against": "the line of Sc_Zr(-1) in the same crystal", "shift_eV": {"r²SCAN": 0.11, "HSE06": 0.13, "PBEsol": 0.1}, "agreement_between_methods": "The three methods don't settle the sign, as at least one is within 0.1 eV of zero. They span 0.03 eV, or 26% of their mean size.", "parts_in_r²SCAN_eV": {"initial_state": 0.13, "screening": -0.02}, "alignment_and_images_included_in_r²SCAN_eV": 0.22, "reference_sites_in_r²SCAN": [{"neighbours": "7 O at 2.07 to 2.33 Å", "Bader_charge_e": 2.11}]}, {"line": "O 1s", "atom": "O6", "which": "the O whose bonds the defect changes most, or one of several such, which is on or near a site of its own, 2.2 Å from the nearest part of the defect", "neighbours_in_r²SCAN": "3 Zr at 2.15 to 2.26 Å and 1 Sc at 2.20 Å", "Bader_charge_in_r²SCAN_e": -1.36, "against": "the line of O on the same kind of site in the perfect crystal", "shift_eV": {"r²SCAN": -0.31, "HSE06": -0.33, "PBEsol": -0.3}, "shift_from_the_mean_line_of_all_its_sites_eV": {"r²SCAN": -0.09, "HSE06": -0.08, "PBEsol": -0.08}, "agreement_between_methods": "The three methods agree on the sign. They span 0.03 eV, or 10% of their mean size.", "parts_in_r²SCAN_eV": {"initial_state": -0.28, "screening": -0.03}, "alignment_and_images_included_in_r²SCAN_eV": -0.01, "reference_sites_in_r²SCAN": [{"is_this_atom's": true, "share": 0.5, "neighbours": "4 Zr at 2.15 to 2.27 Å", "Bader_charge_e": -1.36, "shift_from_the_mean_eV": 0.22}, {"share": 0.5, "neighbours": "3 Zr at 2.05 to 2.16 Å", "Bader_charge_e": -1.3, "shift_from_the_mean_eV": -0.22}]}], "structure_in_r²SCAN": {"shape": "One Cl lies 0.53 Å from a 3-fold site of O, with 1 Sc at 2.39 Å, 2 Zr at 2.43 to 2.58 Å and 8 O at 2.67 to 3.00 Å. One Sc lies 0.40 Å from a 7-fold site of Zr, with 6 O at 2.03 to 2.56 Å and 1 Cl at 2.39 Å. Those two atoms are 2.39 Å apart. The site of O that holds Cl is of kind 2 of 2, which has 3 Zr at 2.05 to 2.16 Å in the perfect crystal.", "largest_force_eV_per_Å": 0.02, "triplet_above_the_closed_shell_at_this_structure_and_k_point_eV": 4.21, "nearest_and_most_shifted_atoms": {"columns": "atom, x, y and z (Å from the defect's middle), Bader charge (e), and initial-state shift (eV; Cl 2p, O 1s, Sc 2p and Zr 3d) from its own site in the perfect crystal, or for one of the defect's own atoms from its reference", "rows": ["Cl1 -0.576 -1.025 0.222 -0.69 -0.38", "Sc2 0.576 1.025 -0.222 +2.06 +0.13", "O3 1.611 2.380 -1.318 -1.34 +0.10", "O4 -1.296 1.813 -0.367 -1.30 -0.14", "O5 1.147 2.248 1.351 -1.35 -0.12", "O6 2.058 -0.363 -1.060 -1.36 -0.28", "O7 -0.210 0.256 -2.185 -1.29 -0.27", "Zr8 -2.777 -2.043 0.369 +2.59 +0.07", "O9 1.570 -0.376 1.679 -1.34 -0.25", "Zr10 0.033 -1.523 2.683 +2.62 +0.16", "O11 -1.462 -3.554 -0.269 -1.29 +0.00", "O12 -1.783 -2.543 2.263 -1.31 +0.03", "O13 1.072 -3.059 1.409 -1.35 +0.00", "O14 -3.184 -0.471 -1.040 -1.35 +0.07", "O15 1.482 -2.923 -1.233 -1.36 -0.04", "Zr16 2.711 3.366 0.376 +2.66 -0.07", "O17 -3.739 -3.004 -1.260 -1.35 +0.20", "O18 -4.189 -3.106 1.406 -1.34 +0.25", "O19 0.653 -2.972 4.026 -1.35 +0.19"]}, "references": {"Cl_O(+1)": "One Cl lies 0.68 Å from a 3-fold site of O, with 3 Zr at 2.43 to 2.63 Å and 9 O at 2.64 to 3.04 Å. The site of O that holds Cl is of kind 2 of 2, which has 3 Zr at 2.05 to 2.16 Å in the perfect crystal.", "Sc_Zr(-1)": "One Sc lies on a 7-fold site of Zr, with 7 O at 2.07 to 2.33 Å."}, "primitive_cell_Å": ["5.1534 0.0000 -0.0098", "0.0000 5.2249 0.0000", "-0.8617 0.0000 5.2606"], "supercell_matrix": [[-1, -2, -1], [1, -2, 1], [-2, 1, 1]], "nearest_image_Å": 12.5}, "run_times": ["r²SCAN relaxation in VASP, with core levels and a triplet's single point, 3 runs (144 atoms): 731 to 2,804 s each on 16 vCPUs (AMD EPYC).", "r²SCAN relaxation of the perfect cell in VASP, with core levels and Bader charges (144 atoms): 405 s on 16 vCPUs (AMD EPYC).", "r²SCAN single point in VASP, and its Bader charges in critic2, 4 runs (144 atoms): 242 to 341 s each on 16 vCPUs (AMD EPYC, Intel Xeon).", "r²SCAN single points without a core hole and with each, in VASP, from a semilocal warm-up, 4 runs (144 atoms): 319 to 940 s each on 16 vCPUs (AMD EPYC, Intel Xeon).", "HSE06 single point without a core hole, in VASP, from a semilocal warm-up, 4 runs (144 atoms): 642 to 1,479 s each on 16 vCPUs (AMD EPYC, Intel Xeon).", "HSE06 single point with a core hole, in VASP, from a semilocal warm-up, 7 runs (144 atoms): 1,145 to 1,728 s each on 16 vCPUs (AMD EPYC, Intel Xeon).", "PBEsol single points without a core hole and with each, in VASP, from a semilocal warm-up, 4 runs (144 atoms): 167 to 716 s each on 16 vCPUs (AMD EPYC, Intel Xeon).", "PBEsol single point without a core hole, in VASP, from a semilocal warm-up (144 atoms): 140 s on 16 vCPUs (AMD EPYC)."]}